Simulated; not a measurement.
{"material": "amorphous SiO₂/largely crystalline HfO₂ with an oxide layer of 50% Bi and 50% Sn, at 3.6×10¹⁴ cations/cm²", "family": "thinner and thicker dipole layers between amorphous silica and largely crystalline hafnia", "design": {"dopant": "Bi", "codopant": "Sn", "share": 50, "cations": 4}, "added_cations_1e14_per_cm2": {"Bi": 1.81, "Sn": 1.81}, "method": "Learned potentials made this structure. NEP89 quenched the two films, and PET-MAD relaxed them, and then, with every mass set to 25 u, melted the middle of the stack at 5000 K, held it at 3200 K for 4.5 ps, cooled it to 1400 K in 9 ps and then to 100 K, and relaxed it. r²SCAN at 500 eV (PAW, Γ point, dipole correction) then relaxed it for up to 12 steps, towards 0.12 eV/Å. Atoms tagged 0 stayed where the potentials put them, and those tagged 2 moved as one body. The undoped stacks' and crystalline oxides' values were calculated beforehand in the DFT code, with the same PAW files. A threshold shift is the vacuum step of a blank, which is the same stack with a layer of HfO₂, less this stack's. The blank's layer has as many cations as this one. What HSE06 adds to the blank is taken from a blank with eight. No cell was tested for whether bonds still join the silica to the hafnia.", "check_against_measurements": "At this dose the method failed its check. With La, Al and Y, mean shifts from the blank were 0.165 V off, where predicting no shift gives 0.166, though the three came out in the measured order. From the stack with no layer, which wasn't the check's zero, they were 0.05 V off. The measured values were interpolated or scaled from other doses, and the other elements and quantities are unchecked at this one. No measured shift was compared for Bi. No measured shift was compared for Sn.", "limits": "There is no silicon channel, gate metal or fixed charge, and the layer was put at the interface by hand. The potentials have no explicit long-range electrostatics. PET-MAD's energies favour large dipoles more than r²SCAN's do, so it probably exaggerates differences between layers. The slab's free faces can set its gap. The melt's height is fixed by an assumed volume for each oxide, which the added thickness mostly repeats.", "note": "This is one small glass. Its step scatters from glass to glass by 0.6 to 1.2 V, depending on the layer, so only the mean of many is a prediction. A state's shares are as the DFT code divides it among the atoms, and another division would give other shares.", "zero_of_the_shifts": "The blank only adds HfO₂ to HfO₂, which should shift nothing, yet its vacuum step lies 0.21 ± 0.05 V from that of the stack with no layer, for an unknown cause. So the zero of these shifts is unsure by about that much, and those from the blank were mostly more negative than the measured ones. This layer's mean shift is negative from the blank and positive from the stack with no layer, so the calculation doesn't show which way it moves a threshold.", "threshold_shift_of_all_cells_V": {"mean": -0.192, "standard_error": 0.061, "cells": 123, "mean_from_the_stack_with_no_layer": 0.01}, "r2SCAN": {"vacuum_step_hafnia_less_silica_eV": -2.273, "slab_gap_eV": 3.627, "highest_filled_state_shares": {"Si": 0.03, "O": 0.93, "Hf": 0.0, "Bi": 0.04, "Sn": 0.0}, "lowest_empty_state_shares": {"Si": 0.02, "O": 0.56, "Hf": 0.07, "Bi": 0.04, "Sn": 0.32}, "threshold_shift_V": 0.334, "largest_force_left_eV_per_angstrom": 0.114, "dopants": {"Bi": {"effective_coordination_number": 4.2, "oxygen_bond_angstrom": 2.225, "share_of_its_oxygens_on_Si": 0.44, "share_of_its_oxygens_on_Hf": 0.56}, "Sn": {"effective_coordination_number": 4.86, "oxygen_bond_angstrom": 1.996, "share_of_its_oxygens_on_Si": 0.62, "share_of_its_oxygens_on_Hf": 0.25}}, "Si_O_Si_bridges": 42, "oxygens_on_one_Si": 12, "O_O_bonds": 0}, "structure_from_the_learned_potentials": {"cell_angstrom": [10.5, 10.5, 28.0], "elements": "Si O O Si O O O O O O O O O O Si O O O O Si O Si O Si O O O Si O O Si O Si Si O O O O O Si O O Si Si Si Si Si O O O O O O Si Si O O O Si Si Si Si O O O O O O Si Si O O O O O Hf O O Hf Hf O O O Hf Hf O Hf O Hf O O Hf O O O O O O O O O O Hf Hf O Hf O Hf Hf Hf O O Hf O O O O O O O O Hf O O O O O O Hf O O Hf O Hf Hf O Hf O Hf Hf Hf O O O O O Bi O O O O Sn Sn O Bi", "tags": "01100000110010110111111101010010011001101110101111100110110000110000011012222112121222122211122222122121112111112111221112112121122211112221212211111111111", "positions_angstrom": [[5.218, 5.362, 7.983], [3.472, 4.993, 11.619], [8.336, 4.212, 9.685], [4.324, 3.213, 6.094], [1.137, 1.319, 5.91], [6.629, 0.207, 6.113], [0.399, 10.289, 8.064], [4.559, 6.758, 7.424], [2.66, 2.801, 10.691], [2.356, 8.855, 12.412], [2.836, 3.386, 5.452], [2.194, 7.564, 6.64], [0.888, 8.61, 10.072], [7.838, 1.337, 8.23], [1.815, 2.459, 9.317], [10.448, 5.766, 10.099], [4.456, 1.588, 6.223], [8.893, 9.45, 9.364], [3.78, 9.893, 14.619], [9.67, 0.832, 12.059], [5.289, 5.196, 9.575], [3.787, 10.356, 9.166], [2.569, 0.965, 9.042], [5.71, 2.387, 13.855], [0.028, 6.51, 5.492], [0.294, 10.185, 12.098], [10.154, 7.907, 7.645], [10.075, 6.068, 11.667], [5.563, 3.87, 5.218], [4.366, 4.037, 7.517], [0.387, 3.456, 13.456], [4.326, 9.26, 6.272], [7.028, 4.199, 5.92], [9.806, 4.574, 9.117], [0.309, 7.388, 12.256], [3.38, 8.829, 8.636], [7.637, 2.713, 6.128], [4.108, 10.294, 10.732], [5.952, 5.407, 12.082], [1.472, 2.885, 6.189], [4.368, 2.912, 13.071], [5.966, 9.654, 12.712], [6.894, 0.316, 12.116], [0.607, 7.782, 6.322], [3.154, 3.479, 12.106], [0.201, 0.11, 6.443], [0.906, 8.77, 11.678], [4.517, 7.297, 10.706], [8.493, 6.257, 11.838], [8.386, 0.118, 12.727], [6.544, 1.856, 12.549], [1.792, 2.91, 7.78], [9.182, 0.542, 6.132], [4.793, 5.753, 11.027], [8.24, 0.453, 9.554], [9.522, 5.233, 7.541], [6.932, 0.275, 10.493], [10.116, 2.159, 12.842], [10.381, 8.952, 8.877], [7.81, 1.194, 6.628], [5.103, 0.162, 6.664], [3.623, 8.076, 7.211], [0.331, 3.28, 9.547], [9.316, 1.233, 10.52], [5.194, 0.178, 8.272], [0.514, 9.245, 5.608], [6.644, 5.122, 7.215], [0.252, 3.848, 5.716], [9.777, 5.136, 5.954], [5.2, 10.135, 15.354], [1.958, 3.353, 13.169], [8.309, 4.967, 5.232], [10.428, 1.903, 18.332], [5.359, 8.485, 20.957], [5.36, 5.766, 20.773], [1.862, 7.02, 22.354], [1.861, 5.767, 20.773], [4.888, 10.251, 16.985], [8.648, 5.678, 18.528], [5.357, 1.765, 22.346], [4.955, 4.897, 16.98], [3.607, 0.472, 22.711], [8.855, 4.031, 17.179], [7.108, 9.602, 21.243], [0.109, 4.358, 21.26], [1.856, 3.24, 20.964], [3.48, 8.552, 17.712], [7.105, 2.912, 22.78], [8.856, 1.765, 22.348], [8.858, 3.243, 20.967], [5.676, 1.064, 14.804], [3.565, 3.391, 17.534], [7.296, 1.875, 18.235], [7.108, 8.166, 22.776], [1.852, 0.516, 20.759], [8.863, 5.771, 20.779], [8.855, 0.518, 20.76], [1.861, 8.487, 20.956], [0.707, 8.504, 15.148], [0.106, 2.911, 22.782], [5.357, 0.514, 20.758], [5.247, 2.413, 17.114], [3.608, 4.355, 21.253], [1.842, 0.808, 18.587], [0.11, 4.874, 18.972], [5.496, 6.069, 18.664], [3.61, 8.168, 22.775], [1.964, 5.895, 18.728], [6.802, 3.771, 16.84], [0.327, 3.493, 17.006], [7.228, 7.153, 19.15], [3.594, 4.573, 19.166], [5.36, 7.018, 22.355], [7.191, 5.917, 16.945], [3.668, 7.054, 19.038], [3.614, 1.902, 18.958], [7.105, 0.47, 22.715], [3.612, 5.723, 22.728], [4.126, 7.471, 13.481], [7.045, 9.86, 18.987], [1.989, 2.213, 17.023], [3.61, 9.603, 21.239], [6.959, 4.516, 19.079], [1.964, 9.963, 17.117], [7.11, 5.724, 22.733], [10.394, 4.771, 12.629], [8.86, 8.489, 20.965], [1.505, 7.606, 17.904], [8.841, 0.687, 18.642], [5.359, 3.239, 20.961], [0.117, 5.724, 22.736], [1.855, 1.765, 22.347], [5.418, 7.748, 17.462], [5.406, 0.923, 18.568], [7.388, 8.382, 17.535], [8.843, 9.916, 17.045], [0.11, 9.605, 21.241], [0.104, 0.47, 22.716], [8.862, 7.022, 22.361], [0.178, 8.857, 17.052], [7.108, 4.357, 21.258], [3.601, 9.919, 19.178], [3.606, 2.912, 22.776], [0.114, 8.168, 22.775], [6.305, 8.884, 15.4], [9.273, 7.409, 17.557], [5.379, 6.803, 15.161], [6.458, 3.488, 14.807], [3.419, 7.383, 15.942], [0.137, 9.907, 19.05], [0.11, 3.504, 15.036], [2.514, 8.381, 14.44], [4.394, 8.782, 11.932], [1.953, 4.75, 17.072], [7.708, 4.326, 11.722]]}, "structure_after_r2SCAN": {"cell_angstrom": [10.5, 10.5, 28.0], "elements": "Si O O Si O O O O O O O O O O Si O O O O Si O Si O Si O O O Si O O Si O Si Si O O O O O Si O O Si Si Si Si Si O O O O O O Si Si O O O Si Si Si Si O O O O O O Si Si O O O O O Hf O O Hf Hf O O O Hf Hf O Hf O Hf O O Hf O O O O O O O O O O Hf Hf O Hf O Hf Hf Hf O O Hf O O O O O O O O Hf O O O O O O Hf O O Hf O Hf Hf O Hf O Hf Hf Hf O O O O O Bi O O O O Sn Sn O Bi", "tags": "01100000110010110111111101010010011001101110101111100110110000110000011012222112121222122211122222122121112111112111221112112121122211112221212211111111111", "positions_angstrom": [[5.218, 5.362, 7.983], [3.407, 5.019, 11.538], [8.289, 4.211, 9.641], [4.324, 3.213, 6.094], [1.137, 1.319, 5.91], [6.629, 0.207, 6.113], [0.399, 10.289, 8.064], [4.559, 6.758, 7.424], [2.501, 2.797, 10.738], [2.273, 8.894, 12.325], [2.836, 3.386, 5.452], [2.194, 7.564, 6.64], [0.904, 8.576, 10.031], [7.838, 1.337, 8.23], [1.758, 2.45, 9.311], [10.406, 5.778, 10.052], [4.456, 1.588, 6.223], [8.904, 9.452, 9.388], [3.61, 9.868, 14.476], [9.607, 0.865, 12.034], [5.297, 5.184, 9.573], [3.78, 10.363, 9.157], [2.558, 0.975, 9.063], [5.548, 2.379, 13.777], [0.028, 6.51, 5.492], [0.18, 10.172, 12.028], [10.154, 7.907, 7.645], [9.955, 6.116, 11.582], [5.563, 3.87, 5.218], [4.366, 4.037, 7.517], [0.265, 3.538, 13.398], [4.326, 9.26, 6.272], [7.028, 4.199, 5.92], [9.766, 4.568, 9.092], [0.208, 7.412, 12.211], [3.38, 8.829, 8.636], [7.637, 2.713, 6.128], [4.108, 10.297, 10.725], [5.874, 5.312, 12.1], [1.472, 2.885, 6.189], [4.19, 2.887, 13.035], [5.92, 9.641, 12.719], [6.824, 0.316, 12.103], [0.607, 7.782, 6.322], [3.022, 3.546, 12.089], [0.201, 0.11, 6.443], [0.827, 8.779, 11.616], [4.598, 7.304, 10.705], [8.37, 6.3, 11.688], [8.313, 0.228, 12.763], [6.388, 1.855, 12.478], [1.792, 2.91, 7.78], [9.182, 0.542, 6.132], [4.777, 5.743, 11.013], [8.21, 0.441, 9.547], [9.522, 5.233, 7.541], [6.912, 0.219, 10.488], [10.16, 2.171, 12.776], [10.381, 8.952, 8.877], [7.81, 1.194, 6.628], [5.103, 0.162, 6.664], [3.623, 8.076, 7.211], [0.272, 3.27, 9.5], [9.24, 1.276, 10.51], [5.194, 0.178, 8.272], [0.514, 9.245, 5.608], [6.644, 5.122, 7.215], [0.252, 3.848, 5.716], [9.777, 5.136, 5.954], [4.994, 10.141, 15.254], [1.856, 3.589, 13.209], [8.309, 4.967, 5.232], [10.065, 1.976, 18.217], [4.983, 8.554, 20.797], [4.984, 5.835, 20.612], [1.486, 7.089, 22.194], [1.485, 5.836, 20.612], [4.568, 10.29, 16.854], [8.295, 5.767, 18.371], [4.981, 1.834, 22.186], [4.62, 4.949, 16.839], [3.231, 0.541, 22.55], [8.508, 4.091, 17.06], [6.732, 9.671, 21.083], [-0.267, 4.426, 21.1], [1.48, 3.309, 20.804], [3.129, 8.61, 17.559], [6.729, 2.981, 22.62], [8.48, 1.834, 22.188], [8.482, 3.312, 20.807], [5.518, 1.065, 14.739], [3.199, 3.446, 17.377], [6.946, 1.945, 18.076], [6.732, 8.235, 22.616], [1.476, 0.585, 20.599], [8.487, 5.84, 20.619], [8.479, 0.587, 20.6], [1.485, 8.556, 20.796], [0.503, 8.524, 14.997], [-0.27, 2.98, 22.622], [4.981, 0.583, 20.598], [4.879, 2.458, 16.975], [3.232, 4.424, 21.093], [1.468, 0.87, 18.434], [-0.246, 4.955, 18.817], [5.137, 6.14, 18.531], [3.234, 8.237, 22.615], [1.611, 5.972, 18.57], [6.478, 3.776, 16.76], [-0.025, 3.577, 16.904], [6.878, 7.211, 18.993], [3.226, 4.634, 19.009], [4.983, 7.087, 22.195], [6.851, 5.97, 16.794], [3.301, 7.121, 18.893], [3.241, 1.966, 18.804], [6.729, 0.539, 22.555], [3.236, 5.792, 22.567], [3.949, 7.427, 13.402], [6.703, 9.937, 18.842], [1.612, 2.277, 16.891], [3.234, 9.672, 21.079], [6.593, 4.581, 18.931], [1.616, 10.044, 16.96], [6.734, 5.792, 22.573], [10.208, 4.806, 12.551], [8.484, 8.558, 20.805], [1.151, 7.684, 17.748], [8.492, 0.744, 18.483], [4.983, 3.308, 20.801], [-0.259, 5.793, 22.576], [1.479, 1.834, 22.187], [5.072, 7.812, 17.356], [5.034, 0.98, 18.422], [7.053, 8.47, 17.376], [8.52, 9.996, 16.881], [-0.266, 9.674, 21.081], [-0.272, 0.539, 22.556], [8.486, 7.091, 22.201], [-0.154, 8.916, 16.845], [6.732, 4.426, 21.098], [3.24, 9.984, 19.02], [3.23, 2.981, 22.616], [-0.262, 8.237, 22.615], [6.104, 8.906, 15.379], [8.928, 7.48, 17.388], [5.134, 6.737, 15.123], [6.259, 3.496, 14.734], [3.126, 7.365, 15.835], [-0.228, 9.967, 18.889], [-0.168, 3.594, 14.939], [2.322, 8.36, 14.304], [4.341, 8.778, 11.914], [1.607, 4.822, 16.927], [7.669, 4.318, 11.658]]}, "run_times": ["melt and quench of 2 cells with the learned potential PET-MAD, 64 runs (155 atoms): 1,879 to 5,284 s each on 4 vCPUs (AMD EPYC, Intel Xeon).", "r²SCAN relaxation, 128 runs (155 atoms): 81 to 1,087 s each on 16 vCPUs (AMD EPYC, Intel Xeon).", "HSE06 single point, 4 runs (155 atoms): 502 to 830 s each on 16 vCPUs (AMD EPYC, Intel Xeon)."]}